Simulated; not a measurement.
{"formula": "Cs6VCl8", "space_group": "Fm-3m", "property": "orbital make-up of the electronic states", "method": {"name": "r²SCAN+U+rVV10 (U = 1 eV on V), with Löwdin's projections of the states", "program": "our DFT code", "known_error": "In our tests on eleven compounds of Cr to Ni, VASP's U, which acts on other orbitals than our DFT code's, gave the d states 1 to 9 points more of the valence edge, in one made the lowest empty state another band's, and moved the d states' centre up by up to 0.4 eV and the anion's p down by up to 0.6 in the five where those were compared, while another choice of orbitals often changes a share by 10 to 60% of itself."}, "notes": ["Our DFT code projects the states on free atoms' orbitals, made orthogonal by Löwdin's method, and our own script averages over energy, so counts and shares are approximate.", "A shell's centre is the mean energy of the middle 80% of its filled states, over all its element's atoms, and its marks are the means around their 10% and 90% points. Its count includes its share of the bonds, so a formally empty shell has one too.", "Energies are from the valence-band top, and states are counted down to −17 eV. A shell may have gaps between its marks, so its centre is a mean and needn't be a level. Weight in a distant band can pull a mark far out, and the centre too.", "The U lowers the filled states of the shell that it acts on and raises the empty ones, so these figures depend on its size.", "The shares of the highest filled and the lowest empty state are means over any states that are degenerate with them. Those within 0.3 eV can differ, since a flatter band nearby can outweigh that state.", "The empty d shell of Cs isn't projected on, so the other atoms' shares take in part of that weight.", "These states are calculated without spin–orbit coupling, which would split Cs 5p.", "The remaining notes are on the crystal's structure and ground state.", "In our tests on five chlorides and bromides, the gap in r²SCAN with a U was up to 1.5 eV too narrow.", "r²SCAN+U+rVV10 can choose the wrong magnetic order, or give one to a crystal that really has none."], "caution": "Some of these results are doubtful; see the notes after them.", "structure": {"cell": {"a": 13.48}, "sites": [["Cs", "24d", 0, 0.25, 0.25], ["V", "4a", 0, 0, 0], ["Cl", "8c", 0.25, 0.25, 0.25], ["Cl", "24e", 0.1907, 0, 0]], "relaxed_in": "r²SCAN+U+rVV10 (U = 1 eV on V)", "starting_structure": "a guess, made by putting other elements into another crystal's structure, and relaxing or resizing it with learned potentials"}, "values": {"filled_shells": {"Cs 5p": {"electrons_per_atom": 6.0, "centre_eV": -8.45, "lower_mark_eV": -8.7, "upper_mark_eV": -8.3}, "V 3d": {"electrons_per_atom": 3.6, "centre_eV": -0.7, "lower_mark_eV": -3.4, "upper_mark_eV": 0.0}, "Cl 3p": {"electrons_per_atom": 5.8, "centre_eV": -3.04, "lower_mark_eV": -3.8, "upper_mark_eV": -2.5}}, "shares_within_0.3_eV_of_the_valence_band_top_percent": {"V 3d": 88, "Cl 3p": 11, "the rest": 1}, "shares_within_0.3_eV_of_the_conduction_band_bottom_percent": {"Cl 3p": 1, "the rest": 98}, "shares_of_the_highest_filled_state_percent": {"V 3d": 86, "Cl 3p": 13, "the rest": 1}, "shares_of_the_lowest_empty_state_percent": {"the rest": 100}, "other_spins_edge_below_the_valence_band_top_eV": 2.32, "other_spins_edge_above_the_conduction_band_bottom_eV": 0.07, "top_and_bottom_have_opposite_spins": false}, "ground_state": {"method": "r²SCAN+U+rVV10", "program": "our DFT code", "energy_above_hull_meV_per_atom": 86, "magnetic_order": "ferromagnetic", "kind_of_order_is_decided_in_this_method": false}, "notes_on_the_results": {"notes": ["The highest energy at which Cs 5p holds most of the states is −8.19 eV, and the next band begins 3.65 eV above that.", "The rest of the states lies in shells that aren't named, such as most elements' outer s, or in no orbital, as between the atoms. At the conduction-band bottom it is so large that the named shells are a poor description. Most metals' empty p shells aren't projected on, so their neighbours' counts and shares take in part of that weight.", "The remaining notes are on the crystal's structure and ground state.", "The magnetic order is undecided, since the lowest states are too close to rank with confidence. The spins lie 9.5 Å or more apart and hardly couple, so they would be paramagnetic at all but the lowest temperatures."]}, "run_times": {"this_property": ["Our DFT code, r²SCAN+U+rVV10 single point with density of states (15 atoms, 4×4×4 k-mesh, 7×7×7 k-mesh for the density of states, spin-polarised): 54 s on 16 vCPUs (Intel Xeon)."]}}